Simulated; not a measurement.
{"formula": "AgMg3(CO3)4", "space_group": "C2", "property": "Bader charges", "method": {"name": "r²SCAN, with Bader's analysis of the density", "program": "our DFT code", "known_error": "In our tests on over 100 crystals, our DFT code's and VASP's mean charges of an element differed by 0.01 e in the median, and by about 0.3 e at most, in perchlorates, where our DFT code's match a calculation with all the electrons."}, "notes": ["Sites are numbered by element in the order of the structure's list, and are given only where an element's atoms differ by 0.05 e or more.", "A Bader charge is not an oxidation state: in a salt it's usually smaller, and in an alloy it also counts how the atoms share the space.", "Our own script averages the atoms' charges, and gives any maximum of the density on a bond between two like atoms of a non-metal or metalloid to those atoms.", "The remaining notes are on the crystal's structure and ground state.", "r²SCAN can choose the wrong magnetic order, or give one to a crystal that really has none."], "caution": "The crystal's structure or ground state is in some doubt; see the notes after the results.", "values": {"mean_charges_e": {"Ag": 1.05, "Mg": 1.78, "C": 2.41, "O": -1.34}, "charges_of_unlike_sites_e": {"O1": -1.39, "O2": -1.39, "O3": -1.39, "O4": -1.27, "O5": -1.33, "O6": -1.39, "O7": -1.25}, "mean_basin_volumes_Å3": {"Ag": 15.9, "Mg": 4.7, "C": 2.8, "O": 13.4}}, "structure": {"cell": {"a": 7.504, "b": 9.54, "c": 6.069, "beta": 111.6}, "sites": [["Ag", "2a", 0, 0, 0], ["Mg", "2a", 0, 0.4223, 0], ["Mg", "4c", 0.227, 0.7393, 0.5423], ["C", "2b", 0, 0.0073, 0.5], ["C", "2b", 0, 0.4666, 0.5], ["C", "4c", 0.229, 0.697, 0.0447], ["O", "2b", 0, 0.6012, 0.5], ["O", "2b", 0, 0.8742, 0.5], ["O", "4c", 0.0676, 0.3993, 0.3648], ["O", "4c", 0.0816, 0.0755, 0.3805], ["O", "4c", 0.1783, 0.7609, 0.194], ["O", "4c", 0.2044, 0.2629, 0.0923], ["O", "4c", 0.2171, 0.561, 0.0286]], "relaxed_in": "r²SCAN", "starting_structure": "a calculated one from the Alexandria database"}, "ground_state": {"method": "r²SCAN", "program": "our DFT code", "energy_above_hull_meV_per_atom": 22, "magnetic_order": "antiferromagnetic", "kind_of_order_is_decided_in_this_method": false}, "notes_on_the_results": {"notes": ["The remaining notes are on the crystal's structure and ground state.", "The crystal's relaxation began in space group R32 with 20 atoms in the primitive cell, and didn't keep that symmetry.", "The magnetic order is undecided, since the states that were compared may fill their orbitals differently.", "Against the structure on which the magnetic orders were first compared, the lowest one's relaxation shifts atoms by up to 0.26 Å.", "Without a U, the gap in r²SCAN of a compound with moments on an open d shell can be several times too narrow."]}, "run_times": {"this_property": ["Our DFT code, r²SCAN single point with Bader charges (40 atoms, 108 k-points, spin-polarised): 3.3 min on 16 vCPUs (AMD EPYC)."]}}